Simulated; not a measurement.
{"formula": "CsK2NpO5", "space_group": "Immm", "property": "spin–orbit splittings at the band edges", "method": {"name": "r²SCAN with spin–orbit coupling", "program": "dft", "known_error": "In our tests on 11 semiconductors with no atom heavier than tellurium, r²SCAN's split-off energies were typically 5% under the measured ones (in Carrier and Wei, arXiv:cond-mat/0403409), while its gaps are usually too narrow, and its spin splittings have had only one test against measurement (Sakano et al., arXiv:1205.3005)."}, "notes": ["The bands, and so the gap, were made self-consistent with spin–orbit coupling, with no atom moved.", "The crystal has an inversion, which with time reversal keeps every level twofold, so no band's spins are split.", "Coordinates of k are in the reciprocal axes of the conventional cell.", "The remaining notes are on the crystal's structure and ground state.", "Where empty 5f levels set the gap, that in r²SCAN can be far narrower than a hybrid functional's, and we haven't tested it against measurement.", "With spin–orbit coupling a gap in r²SCAN is usually too narrow, so it needn't be nearer the real one than the gap without."], "values": {"r²SCAN_gap_without_the_coupling_eV": 1.35, "r²SCAN_gap_with_the_coupling_eV": 0.95, "valence_top_at": "Γ", "conduction_bottom_at": "zone-boundary point k = (0.5, 0, 0.5)", "valence_spin_splitting_meV": 0, "valence_spin_splitting_coefficient_α_eV_Å": 0, "conduction_spin_splitting_meV": 0, "conduction_spin_splitting_coefficient_α_eV_Å": 0}, "structure": {"cell": {"a": 4.376, "b": 6.553, "c": 12.072}, "sites": [["Cs", "2a", 0, 0, 0], ["K", "4j", 0.5, 0, 0.273], ["Np", "2c", 0.5, 0.5, 0], ["O", "2d", 0.5, 0, 0.5], ["O", "8l", 0, 0.2065, 0.3843]], "relaxed_in": "r²SCAN", "starting_structure": "a calculated one from the Alexandria database"}, "ground_state": {"method": "r²SCAN", "program": "dft", "energy_above_hull_meV_per_atom": 0, "magnetic_order": "none"}, "notes_on_the_results": {"notes": ["Without the coupling, the valence edge at Γ has three levels within 261 meV. With it, the second pair of levels there lies 153 meV lower than the first, and the third 863 meV lower. The closest fit to one threefold level has a split-off energy of 763 meV. That doesn't count as a value, since without the coupling another level lies 418 meV lower, and the coupling here may be strong enough to mingle the two.", "Without the coupling, the conduction edge isn't a threefold level that lies clear of the other bands, so it gets no split-off energy."]}, "run_times": {"this_property": ["r²SCAN+SOC single point with band energies (9 atoms, 48 k-points, with a search for the band edges over many further k-points): 41 s on 16 vCPUs (AMD EPYC)."]}}